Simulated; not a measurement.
{"series": "On HfF₄(-111), one Hf atom takes one OCH₃ after another", "what_changes": "their number", "about": "These values are gathered from the members' own records, and the series may have further members that aren't given here. A pair of members is compared in the methods that have both. The methods disagree on it if two put it in opposite orders, each by more than any stated margin, and it's otherwise too close to tell if one is within that margin. Signs are counted likewise. A percentage is null where the mean size is within the margin. Agreement between methods doesn't show that they're right.", "quantities": [{"quantity": "the energy to take up the last ligand from its acid, in eV", "methods_and_checks": ["A model of a step in thermal atomic layer etching. Materials and reagents are varied systematically, so this pair needn't be a known or workable etch. Each value is the energy of its equation's right side less the left, so a large positive one is a very unfavourable step. What isn't in square brackets is a gas. Each gas is the one written molecule, though some would condense or form dimers, as those of Al and Ga do strongly. Plane-wave PAW DFT, with no zero-point terms. Learned potentials proposed the structures, r²SCAN+rVV10 converged them, and any other method is a single point on those. RPBE has no dispersion term, so can put a state that dispersion binds, as it does a large adsorbed molecule, far too high. This sort missed our check against the temperatures at which chlorosilanes and TiCl₄ begin to etch fluoride powders, which tests only an order. Over 17 cases, the energy of an atom's whole removal from one flat face in r²SCAN+rVV10 put 28 of 38 like pairs (74%) in the measured order, where the mark was 75% and chance gives 50%. Those cases rest on seven slabs, and no other ligand or sort of surface was tested. With two or more ligands on the atom, one search alone can miss a far lower form. "], "members": [{"member": "1", "note": "[surface] + CH₃OH → [Hf with 1 OCH₃] + HF. This slab ends otherwise than ZrF₄'s of the same face, with two terminal F on the site for one, so their difference isn't the element's.", "r²SCAN+rVV10": 0.06, "HSE06-D3(BJ)": -0.01, "rev-vdW-DF2": 0.03, "RPBE": 0.26, "ωB97M-V": 0.04}, {"member": "2", "note": "[Hf with 1 OCH₃] + CH₃OH → [Hf with 2 OCH₃] + HF. This slab ends otherwise than ZrF₄'s of the same face, with two terminal F on the site for one, so their difference isn't the element's.", "r²SCAN+rVV10": 0.22, "HSE06-D3(BJ)": 0.24, "rev-vdW-DF2": 0.23, "RPBE": 0.64, "ωB97M-V": 0.22}, {"member": "3", "note": "[Hf with 2 OCH₃] + CH₃OH → [Hf with 3 OCH₃] + HF. This slab ends otherwise than ZrF₄'s of the same face, with two terminal F on the site for one, so their difference isn't the element's.", "r²SCAN+rVV10": 0.29, "HSE06-D3(BJ)": 0.23, "rev-vdW-DF2": 0.26, "RPBE": 0.45, "ωB97M-V": 0.27}, {"member": "4", "note": "[Hf with 3 OCH₃] + CH₃OH → [Hf with 4 OCH₃] + HF. This slab ends otherwise than ZrF₄'s of the same face, with two terminal F on the site for one, so their difference isn't the element's.", "r²SCAN+rVV10": 0.45, "HSE06-D3(BJ)": 0.47, "rev-vdW-DF2": 0.44, "RPBE": 0.93, "ωB97M-V": 0.41}], "agreement": {"margin": 0.03, "all methods but RPBE": {"on_each_member's_sign": {"agree": 3, "disagree": 0, "too_close_to_tell": 1}, "on_each_pair's_order": {"agree": 5, "disagree": 0, "too_close_to_tell": 1}}, "all methods": {"on_each_member's_sign": {"agree": 3, "disagree": 0, "too_close_to_tell": 1}, "on_each_pair's_order": {"agree": 5, "disagree": 1}}, "HSE06-D3(BJ) against r²SCAN+rVV10": {"on_each_member's_sign": {"agree": 3, "disagree": 0, "too_close_to_tell": 1}, "on_each_pair's_order": {"agree": 5, "disagree": 0, "too_close_to_tell": 1}, "mean_difference": -0.0225, "mean_absolute_difference_as_percent_of_the_mean_size": 16.7, "mean_absolute_difference_in_changes_between_members_as_percent_of_their_mean_size": 28.2}, "rev-vdW-DF2 against r²SCAN+rVV10": {"on_each_member's_sign": {"agree": 3, "disagree": 0, "too_close_to_tell": 1}, "on_each_pair's_order": {"agree": 5, "disagree": 0, "too_close_to_tell": 1}, "mean_difference": -0.015, "mean_absolute_difference_as_percent_of_the_mean_size": 7.8, "mean_absolute_difference_in_changes_between_members_as_percent_of_their_mean_size": 11.3}, "ωB97M-V against r²SCAN+rVV10": {"on_each_member's_sign": {"agree": 4, "disagree": 0}, "on_each_pair's_order": {"agree": 6, "disagree": 0}, "mean_difference": -0.02, "mean_absolute_difference_as_percent_of_the_mean_size": 7.8, "mean_absolute_difference_in_changes_between_members_as_percent_of_their_mean_size": 9.7}, "RPBE against r²SCAN+rVV10": {"on_each_member's_sign": {"agree": 4, "disagree": 0}, "on_each_pair's_order": {"agree": 5, "disagree": 1}, "mean_difference": 0.315, "mean_absolute_difference_as_percent_of_the_mean_size": 123.5, "mean_absolute_difference_in_changes_between_members_as_percent_of_their_mean_size": 95.2}}}, {"quantity": "the energy for the atom to leave with its ligands, in eV", "methods_and_checks": ["A model of a step in thermal atomic layer etching. Materials and reagents are varied systematically, so this pair needn't be a known or workable etch. Each value is the energy of its equation's right side less the left, so a large positive one is a very unfavourable step. What isn't in square brackets is a gas. Each gas is the one written molecule, though some would condense or form dimers, as those of Al and Ga do strongly. Plane-wave PAW DFT, with no zero-point terms. Learned potentials proposed the structures, r²SCAN+rVV10 converged them, and any other method is a single point on those. RPBE has no dispersion term, so can put a state that dispersion binds, as it does a large adsorbed molecule, far too high. This sort missed our check against the temperatures at which chlorosilanes and TiCl₄ begin to etch fluoride powders, which tests only an order. Over 17 cases, the energy of an atom's whole removal from one flat face in r²SCAN+rVV10 put 28 of 38 like pairs (74%) in the measured order, where the mark was 75% and chance gives 50%. Those cases rest on seven slabs, and no other ligand or sort of surface was tested. With two or more ligands on the atom, one search alone can miss a far lower form. "], "members": [{"member": "1", "note": "[Hf with 1 OCH₃] → [vacancy] + HfF₃(OCH₃). This slab ends otherwise than ZrF₄'s of the same face, with two terminal F on the site for one, so their difference isn't the element's.", "r²SCAN+rVV10": 3.27, "HSE06-D3(BJ)": 3.12, "rev-vdW-DF2": 2.66, "RPBE": 1.32, "ωB97M-V": 3.24}, {"member": "2", "note": "[Hf with 2 OCH₃] → [vacancy] + HfF₂(OCH₃)₂. This slab ends otherwise than ZrF₄'s of the same face, with two terminal F on the site for one, so their difference isn't the element's.", "r²SCAN+rVV10": 3.48, "HSE06-D3(BJ)": 3.28, "rev-vdW-DF2": 2.84, "RPBE": 1.18, "ωB97M-V": 3.44}, {"member": "3", "note": "[Hf with 3 OCH₃] → [vacancy] + HfF(OCH₃)₃. This slab ends otherwise than ZrF₄'s of the same face, with two terminal F on the site for one, so their difference isn't the element's.", "r²SCAN+rVV10": 3.7, "HSE06-D3(BJ)": 3.52, "rev-vdW-DF2": 3.07, "RPBE": 1.3, "ωB97M-V": 3.65}, {"member": "4", "note": "[Hf with 4 OCH₃] → [vacancy] + Hf(OCH₃)₄. This slab ends otherwise than ZrF₄'s of the same face, with two terminal F on the site for one, so their difference isn't the element's.", "r²SCAN+rVV10": 3.82, "HSE06-D3(BJ)": 3.57, "rev-vdW-DF2": 3.17, "RPBE": 0.99, "ωB97M-V": 3.78}], "agreement": {"margin": 0.03, "all methods but RPBE": {"on_each_member's_sign": {"agree": 4, "disagree": 0}, "on_each_pair's_order": {"agree": 6, "disagree": 0}}, "all methods": {"on_each_member's_sign": {"agree": 4, "disagree": 0}, "on_each_pair's_order": {"agree": 1, "disagree": 4, "too_close_to_tell": 1}}, "HSE06-D3(BJ) against r²SCAN+rVV10": {"on_each_member's_sign": {"agree": 4, "disagree": 0}, "on_each_pair's_order": {"agree": 6, "disagree": 0}, "mean_difference": -0.195, "mean_absolute_difference_as_percent_of_the_mean_size": 5.5, "mean_absolute_difference_in_changes_between_members_as_percent_of_their_mean_size": 17.1}, "rev-vdW-DF2 against r²SCAN+rVV10": {"on_each_member's_sign": {"agree": 4, "disagree": 0}, "on_each_pair's_order": {"agree": 6, "disagree": 0}, "mean_difference": -0.633, "mean_absolute_difference_as_percent_of_the_mean_size": 17.7, "mean_absolute_difference_in_changes_between_members_as_percent_of_their_mean_size": 7.0}, "ωB97M-V against r²SCAN+rVV10": {"on_each_member's_sign": {"agree": 4, "disagree": 0}, "on_each_pair's_order": {"agree": 6, "disagree": 0}, "mean_difference": -0.04, "mean_absolute_difference_as_percent_of_the_mean_size": 1.1, "mean_absolute_difference_in_changes_between_members_as_percent_of_their_mean_size": 3.2}, "RPBE against r²SCAN+rVV10": {"on_each_member's_sign": {"agree": 4, "disagree": 0}, "on_each_pair's_order": {"agree": 1, "disagree": 4, "too_close_to_tell": 1}, "mean_difference": -2.37, "mean_absolute_difference_as_percent_of_the_mean_size": 66.4, "mean_absolute_difference_in_changes_between_members_as_percent_of_their_mean_size": 146.5}}}, {"quantity": "the energy of the whole removal from this site, in eV", "methods_and_checks": ["A model of a step in thermal atomic layer etching. Materials and reagents are varied systematically, so this pair needn't be a known or workable etch. Each value is the energy of its equation's right side less the left, so a large positive one is a very unfavourable step. What isn't in square brackets is a gas. Each gas is the one written molecule, though some would condense or form dimers, as those of Al and Ga do strongly. Plane-wave PAW DFT, with no zero-point terms. Learned potentials proposed the structures, r²SCAN+rVV10 converged them, and any other method is a single point on those. RPBE has no dispersion term, so can put a state that dispersion binds, as it does a large adsorbed molecule, far too high. This sort missed our check against the temperatures at which chlorosilanes and TiCl₄ begin to etch fluoride powders, which tests only an order. Over 17 cases, the energy of an atom's whole removal from one flat face in r²SCAN+rVV10 put 28 of 38 like pairs (74%) in the measured order, where the mark was 75% and chance gives 50%. Those cases rest on seven slabs, and no other ligand or sort of surface was tested. With two or more ligands on the atom, one search alone can miss a far lower form. "], "members": [{"member": "1", "note": "[surface] + CH₃OH → [vacancy] + HfF₃(OCH₃) + HF. This slab ends otherwise than ZrF₄'s of the same face, with two terminal F on the site for one, so their difference isn't the element's.", "r²SCAN+rVV10": 3.32, "HSE06-D3(BJ)": 3.11, "rev-vdW-DF2": 2.68, "RPBE": 1.58, "ωB97M-V": 3.28}, {"member": "2", "note": "[surface] + 2 CH₃OH → [vacancy] + HfF₂(OCH₃)₂ + 2 HF. This slab ends otherwise than ZrF₄'s of the same face, with two terminal F on the site for one, so their difference isn't the element's.", "r²SCAN+rVV10": 3.77, "HSE06-D3(BJ)": 3.51, "rev-vdW-DF2": 3.1, "RPBE": 2.07, "ωB97M-V": 3.7}, {"member": "3", "note": "[surface] + 3 CH₃OH → [vacancy] + HfF(OCH₃)₃ + 3 HF. This slab ends otherwise than ZrF₄'s of the same face, with two terminal F on the site for one, so their difference isn't the element's.", "r²SCAN+rVV10": 4.27, "HSE06-D3(BJ)": 3.97, "rev-vdW-DF2": 3.58, "RPBE": 2.64, "ωB97M-V": 4.18}, {"member": "4", "note": "[surface] + 4 CH₃OH → [vacancy] + Hf(OCH₃)₄ + 4 HF. This slab ends otherwise than ZrF₄'s of the same face, with two terminal F on the site for one, so their difference isn't the element's.", "r²SCAN+rVV10": 4.84, "HSE06-D3(BJ)": 4.5, "rev-vdW-DF2": 4.13, "RPBE": 3.26, "ωB97M-V": 4.73}], "agreement": {"margin": 0.03, "all methods but RPBE": {"on_each_member's_sign": {"agree": 4, "disagree": 0}, "on_each_pair's_order": {"agree": 6, "disagree": 0}}, "all methods": {"on_each_member's_sign": {"agree": 4, "disagree": 0}, "on_each_pair's_order": {"agree": 6, "disagree": 0}}, "HSE06-D3(BJ) against r²SCAN+rVV10": {"on_each_member's_sign": {"agree": 4, "disagree": 0}, "on_each_pair's_order": {"agree": 6, "disagree": 0}, "mean_difference": -0.277, "mean_absolute_difference_as_percent_of_the_mean_size": 6.9, "mean_absolute_difference_in_changes_between_members_as_percent_of_their_mean_size": 8.5}, "rev-vdW-DF2 against r²SCAN+rVV10": {"on_each_member's_sign": {"agree": 4, "disagree": 0}, "on_each_pair's_order": {"agree": 6, "disagree": 0}, "mean_difference": -0.677, "mean_absolute_difference_as_percent_of_the_mean_size": 16.7, "mean_absolute_difference_in_changes_between_members_as_percent_of_their_mean_size": 4.5}, "ωB97M-V against r²SCAN+rVV10": {"on_each_member's_sign": {"agree": 4, "disagree": 0}, "on_each_pair's_order": {"agree": 6, "disagree": 0}, "mean_difference": -0.0775, "mean_absolute_difference_as_percent_of_the_mean_size": 1.9, "mean_absolute_difference_in_changes_between_members_as_percent_of_their_mean_size": 4.5}, "RPBE against r²SCAN+rVV10": {"on_each_member's_sign": {"agree": 4, "disagree": 0}, "on_each_pair's_order": {"agree": 6, "disagree": 0}, "mean_difference": -1.66, "mean_absolute_difference_as_percent_of_the_mean_size": 41.0, "mean_absolute_difference_in_changes_between_members_as_percent_of_their_mean_size": 10.9}}}, {"quantity": "the energy of the whole removal from the bulk crystal, in eV", "methods_and_checks": ["A model of a step in thermal atomic layer etching. Materials and reagents are varied systematically, so this pair needn't be a known or workable etch. Each value is the energy of its equation's right side less the left, so a large positive one is a very unfavourable step. What isn't in square brackets is a gas. Each gas is the one written molecule, though some would condense or form dimers, as those of Al and Ga do strongly. Plane-wave PAW DFT, with no zero-point terms. Learned potentials proposed the structures, r²SCAN+rVV10 converged them, and any other method is a single point on those. RPBE has no dispersion term, so can put a state that dispersion binds, as it does a large adsorbed molecule, far too high. This sort missed our check against the temperatures at which chlorosilanes and TiCl₄ begin to etch fluoride powders, which tests only an order. Over 17 cases, the energy of an atom's whole removal from one flat face in r²SCAN+rVV10 put 28 of 38 like pairs (74%) in the measured order, where the mark was 75% and chance gives 50%. Those cases rest on seven slabs, and no other ligand or sort of surface was tested. With two or more ligands on the atom, one search alone can miss a far lower form. "], "members": [{"member": "1", "note": "[Hf's share of the crystal] + CH₃OH → HfF₃(OCH₃) + HF.", "r²SCAN+rVV10": 3.09, "HSE06-D3(BJ)": 2.7, "rev-vdW-DF2": 2.31, "RPBE": 0.9, "ωB97M-V": 3.1}, {"member": "2", "note": "[Hf's share of the crystal] + 2 CH₃OH → HfF₂(OCH₃)₂ + 2 HF.", "r²SCAN+rVV10": 3.53, "HSE06-D3(BJ)": 3.1, "rev-vdW-DF2": 2.73, "RPBE": 1.4, "ωB97M-V": 3.52}, {"member": "3", "note": "[Hf's share of the crystal] + 3 CH₃OH → HfF(OCH₃)₃ + 3 HF.", "r²SCAN+rVV10": 4.04, "HSE06-D3(BJ)": 3.56, "rev-vdW-DF2": 3.21, "RPBE": 1.96, "ωB97M-V": 4.01}, {"member": "4", "note": "[Hf's share of the crystal] + 4 CH₃OH → Hf(OCH₃)₄ + 4 HF.", "r²SCAN+rVV10": 4.61, "HSE06-D3(BJ)": 4.08, "rev-vdW-DF2": 3.75, "RPBE": 2.59, "ωB97M-V": 4.55}], "agreement": {"margin": 0.03, "all methods but RPBE": {"on_each_member's_sign": {"agree": 4, "disagree": 0}, "on_each_pair's_order": {"agree": 6, "disagree": 0}}, "all methods": {"on_each_member's_sign": {"agree": 4, "disagree": 0}, "on_each_pair's_order": {"agree": 6, "disagree": 0}}, "HSE06-D3(BJ) against r²SCAN+rVV10": {"on_each_member's_sign": {"agree": 4, "disagree": 0}, "on_each_pair's_order": {"agree": 6, "disagree": 0}, "mean_difference": -0.457, "mean_absolute_difference_as_percent_of_the_mean_size": 12.0, "mean_absolute_difference_in_changes_between_members_as_percent_of_their_mean_size": 9.3}, "rev-vdW-DF2 against r²SCAN+rVV10": {"on_each_member's_sign": {"agree": 4, "disagree": 0}, "on_each_pair's_order": {"agree": 6, "disagree": 0}, "mean_difference": -0.818, "mean_absolute_difference_as_percent_of_the_mean_size": 21.4, "mean_absolute_difference_in_changes_between_members_as_percent_of_their_mean_size": 5.3}, "ωB97M-V against r²SCAN+rVV10": {"on_each_member's_sign": {"agree": 4, "disagree": 0}, "on_each_pair's_order": {"agree": 6, "disagree": 0}, "mean_difference": -0.0225, "mean_absolute_difference_as_percent_of_the_mean_size": 0.7, "mean_absolute_difference_in_changes_between_members_as_percent_of_their_mean_size": 4.5}, "RPBE against r²SCAN+rVV10": {"on_each_member's_sign": {"agree": 4, "disagree": 0}, "on_each_pair's_order": {"agree": 6, "disagree": 0}, "mean_difference": -2.1, "mean_absolute_difference_as_percent_of_the_mean_size": 55.1, "mean_absolute_difference_in_changes_between_members_as_percent_of_their_mean_size": 11.0}}}, {"quantity": "the energy to take up the last ligand from another reagent, in eV", "methods_and_checks": ["A model of a step in thermal atomic layer etching. Materials and reagents are varied systematically, so this pair needn't be a known or workable etch. Each value is the energy of its equation's right side less the left, so a large positive one is a very unfavourable step. What isn't in square brackets is a gas. Each gas is the one written molecule, though some would condense or form dimers, as those of Al and Ga do strongly. Plane-wave PAW DFT, with no zero-point terms. Learned potentials proposed the structures, r²SCAN+rVV10 converged them, and any other method is a single point on those. RPBE has no dispersion term, so can put a state that dispersion binds, as it does a large adsorbed molecule, far too high. This sort missed our check against the temperatures at which chlorosilanes and TiCl₄ begin to etch fluoride powders, which tests only an order. Over 17 cases, the energy of an atom's whole removal from one flat face in r²SCAN+rVV10 put 28 of 38 like pairs (74%) in the measured order, where the mark was 75% and chance gives 50%. Those cases rest on seven slabs, and no other ligand or sort of surface was tested. With two or more ligands on the atom, one search alone can miss a far lower form. "], "members": [{"member": "1", "note": "[surface] + Si(CH₃)₃(OCH₃) → [Hf with 1 OCH₃] + SiF(CH₃)₃. This slab ends otherwise than ZrF₄'s of the same face, with two terminal F on the site for one, so their difference isn't the element's.", "r²SCAN+rVV10": -0.49, "HSE06-D3(BJ)": -0.52, "rev-vdW-DF2": -0.48, "RPBE": -0.36, "ωB97M-V": -0.47}, {"member": "2", "note": "[Hf with 1 OCH₃] + Si(CH₃)₃(OCH₃) → [Hf with 2 OCH₃] + SiF(CH₃)₃. This slab ends otherwise than ZrF₄'s of the same face, with two terminal F on the site for one, so their difference isn't the element's.", "r²SCAN+rVV10": -0.32, "HSE06-D3(BJ)": -0.27, "rev-vdW-DF2": -0.28, "RPBE": 0.02, "ωB97M-V": -0.3}, {"member": "3", "note": "[Hf with 2 OCH₃] + Si(CH₃)₃(OCH₃) → [Hf with 3 OCH₃] + SiF(CH₃)₃. This slab ends otherwise than ZrF₄'s of the same face, with two terminal F on the site for one, so their difference isn't the element's.", "r²SCAN+rVV10": -0.26, "HSE06-D3(BJ)": -0.28, "rev-vdW-DF2": -0.24, "RPBE": -0.17, "ωB97M-V": -0.24}, {"member": "4", "note": "[Hf with 3 OCH₃] + Si(CH₃)₃(OCH₃) → [Hf with 4 OCH₃] + SiF(CH₃)₃. This slab ends otherwise than ZrF₄'s of the same face, with two terminal F on the site for one, so their difference isn't the element's.", "r²SCAN+rVV10": -0.09, "HSE06-D3(BJ)": -0.03, "rev-vdW-DF2": -0.06, "RPBE": 0.32, "ωB97M-V": -0.11}], "agreement": {"margin": 0.03, "all methods but RPBE": {"on_each_member's_sign": {"agree": 3, "disagree": 0, "too_close_to_tell": 1}, "on_each_pair's_order": {"agree": 5, "disagree": 0, "too_close_to_tell": 1}}, "all methods": {"on_each_member's_sign": {"agree": 2, "disagree": 1, "too_close_to_tell": 1}, "on_each_pair's_order": {"agree": 5, "disagree": 1}}, "HSE06-D3(BJ) against r²SCAN+rVV10": {"on_each_member's_sign": {"agree": 3, "disagree": 0, "too_close_to_tell": 1}, "on_each_pair's_order": {"agree": 5, "disagree": 0, "too_close_to_tell": 1}, "mean_difference": 0.015, "mean_absolute_difference_as_percent_of_the_mean_size": 13.8, "mean_absolute_difference_in_changes_between_members_as_percent_of_their_mean_size": 27.0}, "rev-vdW-DF2 against r²SCAN+rVV10": {"on_each_member's_sign": {"agree": 4, "disagree": 0}, "on_each_pair's_order": {"agree": 6, "disagree": 0}, "mean_difference": 0.025, "mean_absolute_difference_as_percent_of_the_mean_size": 8.6, "mean_absolute_difference_in_changes_between_members_as_percent_of_their_mean_size": 7.9}, "ωB97M-V against r²SCAN+rVV10": {"on_each_member's_sign": {"agree": 4, "disagree": 0}, "on_each_pair's_order": {"agree": 6, "disagree": 0}, "mean_difference": 0.01, "mean_absolute_difference_as_percent_of_the_mean_size": 6.9, "mean_absolute_difference_in_changes_between_members_as_percent_of_their_mean_size": 9.5}, "RPBE against r²SCAN+rVV10": {"on_each_member's_sign": {"agree": 2, "disagree": 1, "too_close_to_tell": 1}, "on_each_pair's_order": {"agree": 5, "disagree": 1}, "mean_difference": 0.243, "mean_absolute_difference_as_percent_of_the_mean_size": 83.6, "mean_absolute_difference_in_changes_between_members_as_percent_of_their_mean_size": 92.9}}}, {"quantity": "the energy of the whole removal from this site by that reagent, in eV", "methods_and_checks": ["A model of a step in thermal atomic layer etching. Materials and reagents are varied systematically, so this pair needn't be a known or workable etch. Each value is the energy of its equation's right side less the left, so a large positive one is a very unfavourable step. What isn't in square brackets is a gas. Each gas is the one written molecule, though some would condense or form dimers, as those of Al and Ga do strongly. Plane-wave PAW DFT, with no zero-point terms. Learned potentials proposed the structures, r²SCAN+rVV10 converged them, and any other method is a single point on those. RPBE has no dispersion term, so can put a state that dispersion binds, as it does a large adsorbed molecule, far too high. This sort missed our check against the temperatures at which chlorosilanes and TiCl₄ begin to etch fluoride powders, which tests only an order. Over 17 cases, the energy of an atom's whole removal from one flat face in r²SCAN+rVV10 put 28 of 38 like pairs (74%) in the measured order, where the mark was 75% and chance gives 50%. Those cases rest on seven slabs, and no other ligand or sort of surface was tested. With two or more ligands on the atom, one search alone can miss a far lower form. "], "members": [{"member": "1", "note": "[surface] + Si(CH₃)₃(OCH₃) → [vacancy] + HfF₃(OCH₃) + SiF(CH₃)₃. This slab ends otherwise than ZrF₄'s of the same face, with two terminal F on the site for one, so their difference isn't the element's.", "r²SCAN+rVV10": 2.78, "HSE06-D3(BJ)": 2.6, "rev-vdW-DF2": 2.18, "RPBE": 0.96, "ωB97M-V": 2.77}, {"member": "2", "note": "[surface] + 2 Si(CH₃)₃(OCH₃) → [vacancy] + HfF₂(OCH₃)₂ + 2 SiF(CH₃)₃. This slab ends otherwise than ZrF₄'s of the same face, with two terminal F on the site for one, so their difference isn't the element's.", "r²SCAN+rVV10": 2.67, "HSE06-D3(BJ)": 2.49, "rev-vdW-DF2": 2.09, "RPBE": 0.84, "ωB97M-V": 2.67}, {"member": "3", "note": "[surface] + 3 Si(CH₃)₃(OCH₃) → [vacancy] + HfF(OCH₃)₃ + 3 SiF(CH₃)₃. This slab ends otherwise than ZrF₄'s of the same face, with two terminal F on the site for one, so their difference isn't the element's.", "r²SCAN+rVV10": 2.64, "HSE06-D3(BJ)": 2.45, "rev-vdW-DF2": 2.07, "RPBE": 0.79, "ωB97M-V": 2.64}, {"member": "4", "note": "[surface] + 4 Si(CH₃)₃(OCH₃) → [vacancy] + Hf(OCH₃)₄ + 4 SiF(CH₃)₃. This slab ends otherwise than ZrF₄'s of the same face, with two terminal F on the site for one, so their difference isn't the element's.", "r²SCAN+rVV10": 2.66, "HSE06-D3(BJ)": 2.46, "rev-vdW-DF2": 2.11, "RPBE": 0.8, "ωB97M-V": 2.67}], "agreement": {"margin": 0.03, "all methods but RPBE": {"on_each_member's_sign": {"agree": 4, "disagree": 0}, "on_each_pair's_order": {"agree": 3, "disagree": 0, "too_close_to_tell": 3}}, "all methods": {"on_each_member's_sign": {"agree": 4, "disagree": 0}, "on_each_pair's_order": {"agree": 3, "disagree": 0, "too_close_to_tell": 3}}, "HSE06-D3(BJ) against r²SCAN+rVV10": {"on_each_member's_sign": {"agree": 4, "disagree": 0}, "on_each_pair's_order": {"agree": 3, "disagree": 0, "too_close_to_tell": 3}, "mean_difference": -0.187, "mean_absolute_difference_as_percent_of_the_mean_size": 7.0, "mean_absolute_difference_in_changes_between_members_as_percent_of_their_mean_size": 16.3}, "rev-vdW-DF2 against r²SCAN+rVV10": {"on_each_member's_sign": {"agree": 4, "disagree": 0}, "on_each_pair's_order": {"agree": 3, "disagree": 0, "too_close_to_tell": 3}, "mean_difference": -0.575, "mean_absolute_difference_as_percent_of_the_mean_size": 21.4, "mean_absolute_difference_in_changes_between_members_as_percent_of_their_mean_size": 37.2}, "ωB97M-V against r²SCAN+rVV10": {"on_each_member's_sign": {"agree": 4, "disagree": 0}, "on_each_pair's_order": {"agree": 3, "disagree": 0, "too_close_to_tell": 3}, "mean_difference": 0.0, "mean_absolute_difference_as_percent_of_the_mean_size": 0.2, "mean_absolute_difference_in_changes_between_members_as_percent_of_their_mean_size": 14.0}, "RPBE against r²SCAN+rVV10": {"on_each_member's_sign": {"agree": 4, "disagree": 0}, "on_each_pair's_order": {"agree": 3, "disagree": 0, "too_close_to_tell": 3}, "mean_difference": -1.84, "mean_absolute_difference_as_percent_of_the_mean_size": 68.5, "mean_absolute_difference_in_changes_between_members_as_percent_of_their_mean_size": 32.6}}}]}